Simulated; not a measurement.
{"title": "A matched pair for the selective deposition of Ru: Ru(tmm)(CO)₃, with SiMe₃(NMe₂) as the inhibitor, on nitrided Si and on SiO₂", "precursor": "Ru(tmm)(CO)₃ [tricarbonyl(trimethylenemethane)ruthenium]", "inhibitor": "SiMe₃(NMe₂) [(dimethylamino)trimethylsilane]", "co-reactant": "H₂ [hydrogen]", "series": ["Selective deposition: Ru(tmm)(CO)₃ [tricarbonyl(trimethylenemethane)ruthenium], after SiMe₃(NMe₂) [(dimethylamino)trimethylsilane], on two surfaces. The first is each member in turn, and the second is amorphous SiO₂ with 4.1 OH per nm²"], "method": "Plane-wave PAW DFT, on periodic slabs. Learned potentials quenched any glass and proposed the poses and paths, and r²SCAN+rVV10 refined the lowest, so it gives the structures, bond lengths and charges. The other functionals' energies are single points on those structures, with hybrids only where the slab has a gap. A lower pose or path may exist, and only a few sorts of first reaction were searched. On a layer those were up to three sorts at what is left of the surface, and one attack on the inhibitor.", "known_errors": "Such calculations failed our test of whether they predict a measured selectivity. A kinetic rule, which we fixed beforehand, turned their energies into a call of growth on one surface, on the other, or with no selectivity. It was right for 22 of 50 published cases (44%), where always saying “no selectivity” is right for 25. Of the 25 selective cases it got 6 and had 3 backwards, and it called 9 of the other 25 selective. Where all the functionals agreed it was right for 19 of 38. On 24 further cases it got 11, as does that same guess. This tests the slabs, the energies and that rule together, and says nothing of any one energy's accuracy. The simpler comparisons of rates that are given here weren't tested themselves, and neither they nor the methods' agreement should be read as a forecast of whether or where a film grows. Each surface is one small, ideal patch, which is taken to stay as it is. A rate is that of the most reactive site that was found, however scarce, so a face with few such sites can seem as reactive as one with many. Steps, grain boundaries, dirt, later reactions, the precursor's decomposition in the gas and the growth of nuclei are left out, so a ratio of first steps' rates isn't a film's selectivity. This method's transition states missed our check against measurements: r²SCAN+rVV10 put 18 of 19, mostly of small molecules on silicon and metals, lower against the gas than experiments do, and was off by 0.38 eV on average (76% of their mean size, or 3.7 decades in a rate at 250 °C), and rev-vdW-DF2 by 0.30 eV (59%). A second check judged r²SCAN+rVV10's mean errors by pass marks that we fixed beforehand. Its measurements are mostly of small molecules, and its desorptions mostly of weakly bound ones, near 200 K. The 55 free-energy barriers to desorption from metals were 22% off, mostly too high, which passes, but is no better than guessing one value for all (rev-vdW-DF2 was 30% off, mostly too low, and misses). Without Au and Ag r²SCAN+rVV10's error is 32%, which would miss. The 31 on bare oxides and graphite were 18% off, which passes (rev-vdW-DF2 was 29% off, and misses). The 20 prefactors of desorption were 1.5 decades off, mostly too high, which only just passes, but is no better than guessing one value for all. The 16 free-energy barriers to a first reaction on metals were 26% off, mostly too low, which misses (rev-vdW-DF2 was 26% off, mostly too low, and misses). The 14 free-energy barriers to a layer's decomposition on metals were 51% off, mostly too high, which misses, and is no better than guessing one value for all (rev-vdW-DF2 was 50% off, and misses). The worst was four times too high, in a perfect layer that left its fragments no free site, and 3 more layers gave no value. The 10 chances that a precursor reacts at a collision were 4.2 decades off, too high in 8, which misses, and is no better than guessing one value for all (rev-vdW-DF2 was 4.0 decades off, too high in 8, and misses). About half of those references are our estimates from the dose that saturates a face, whereas the calculation is for its best site. The 12 chances that H₂ or CH₄ reacts at a collision with a metal were 1.6 decades off, too high in 12, which passes (rev-vdW-DF2 was 1.0 decades off, too high in 10, and passes). The 43 full layers' densities were 27% off, which misses. On metals the outcome was right for 42 of 43 molecules that react on heating, and 18 of 27 that leave whole, which misses. Another 5 of its slowest cases hadn't ended. No rate was checked for a precursor of Mo, Ru or Hf, on a native oxide, or for any precursor on a layer. The SiO₂ slab isn't in its lowest form. The values here count from the slab as it was prepared, unless they say otherwise.", "definitions": "Energies are electronic ones, in eV, with no zero-point term. A binding energy, a top and a reaction energy count from the surface and the molecule apart, and are negative where they lie lower. A reaction's top is its highest saddle, or what stands in for one, and its products may lie higher still. Its barrier is that top above the whole molecule's bound state, as it's given. No barrier was searched between that state and the gas or a path's start, so the desorption barrier is taken as the binding's size. A reaction's values are those of the site where its path was followed, and its product may lie lower at another. A table of the fastest reaction's rates takes each method's own fastest at each temperature. But on a layer each reaction's way in from the gas was followed too, and gives the top where it's the harder step. A layer's loss counts from the intact layer, with any co-reactant apart. It's that of one of the better-held molecules, so a weaker one may go sooner, and the last ones later. A method that has no value for it is given r²SCAN+rVV10's in the fates. Those and the uptakes are a freshly dosed layer's, before any co-reactant. A star marks what is bound to the surface, and ·H a molecule or ligand that has taken up a hydrogen.", "rates": {"about": "Rates are by transition-state theory, from each named method's energies on r²SCAN+rVV10's structures, with a value for each temperature. The spread is the range of the methods' logarithms. rev-vdW-DF2 and optB88-vdW are close kin, so their agreement shows little. Gases are ideal, with their translation, rigid rotation, symmetry number and spin. Calculated vibrations are r²SCAN+rVV10's harmonic ones, of the whole molecule and of the surface's light atoms that it engages. A small imaginary one counts as real, and any under 50 cm⁻¹ is raised to that. Estimated vibrations come from a rule of ours, which turns a gas's rigid motions into soft vibrations and is fitted to calculated ones, so their prefactors are only typical ones. On 919 calculated states, most of them outside that fit, it misses the free energy's thermal part by 12% on average (about 13-fold in a rate at 280 °C), and by far more with bulky ligands, so it's shifted to match a like calculated state where there is one. For a bulky precursor that is bonded or reacting on an insulator's layer, that shift instead comes from fits of ours to how tightly its structure is held, made on about 4,000 calculated states. With each face left out in turn, they miss those states' thermal part by 5% on average (about threefold in a rate at 250 °C). They're less sure in the most crowded states, and at a top that is no saddle. Every site is taken to cover 0.2 nm², to match the calculated one, to ignore its neighbours and to trap each molecule that strikes it while it's empty. Desorption follows from that by detailed balance. “At once” marks a constant over kT/h, about 10¹³ s⁻¹, where this theory fails and no spread is given. A reaction's rate is how fast an unreacted site is converted for good, if that were its only reaction. A product can fall back until its by-product leaves, or until a further step uses it up, which is assumed to take a second. Only the time that a site spends unreacted is counted, so a rate can exceed that step's. A layer's group that leaves as a molecule counts as lost only once it's in the gas. The rate includes the wait for a molecule, so it can't exceed the collisions, and methods that all reach that limit may still differ on the barrier. Tunnelling, other conformers and a weakly bound molecule's free gliding are left out, so the spread isn't the whole error. These are single steps on an ideal face, and not rates of growth.", "celsius": [150, 250, 350], "pressures_Pa": {"precursor": 10, "inhibitor": 100, "co-reactant": 100}}, "surfaces": {"nitrided Si": {"is": "Si(100)-(2×1), with one NH₂ and one H on each dimer, and every NH₂ on the same side of the row", "slab's_band_edges_from_the_vacuum_eV": {"r²SCAN+rVV10": {"highest_filled": -4.52, "lowest_empty": -3.01}, "HSE06-D3(BJ)": {"highest_filled": -4.82, "lowest_empty": -2.86}}}, "SiO₂": {"is": "amorphous SiO₂ with 4.1 OH per nm²", "note": "This is one patch of 1.5 nm² of one glass, whose sites differ from each other and from other patches'. It has strained small rings, and hollows about 5 Å deep.", "its_form_here": "These are the values of another form of the surface, 0.02 eV below the prepared one in r²SCAN+rVV10, to which it relaxed once a molecule was taken off.", "slab's_band_edges_from_the_vacuum_eV": {"r²SCAN+rVV10": {"highest_filled": -7.92, "lowest_empty": -1.73}, "HSE06-D3(BJ)": {"highest_filled": -8.86, "lowest_empty": -1.55}}}}, "precursor_on_the_clean_surfaces": {"nitrided Si": {"cell": "1.18 nm², 88 atoms before the gas, 2×2 k-points and 540 eV", "whole_molecule": {"held_by": "1 hydrogen bond between its O and the face's H", "shortest_distances_Å": {"its O to the face's H": 2.29}, "binding_energy_eV": {"r²SCAN+rVV10": -0.5, "rev-vdW-DF2": -0.47, "optB88-vdW": -0.63, "HSE06-D3(BJ)": -0.58, "ωB97M-V": -0.54, "spread": "0.16 eV (32%)"}, "vibrations": "calculated", "desorption": {"log10_rate_constant_per_second": {"r²SCAN+rVV10": ["at once", "at once"], "rev-vdW-DF2": [12.8, "at once", "at once"], "optB88-vdW": [10.8, 12.0, 12.8], "HSE06-D3(BJ)": [11.4, 12.5, "at once"], "ωB97M-V": [11.9, 12.9, "at once"]}}}, "fastest_reaction_by_r²SCAN+rVV10_at_250_C": {"equation": "Ru(tmm)(CO)₃ → Ru(tmm)(CO)₂* + CO", "sort": "loss of its CO to the gas", "lengths_at_its_top_Å": {"Ru–C, parting": 2.61, "Ru–N, forming": 2.78}, "reaction_energy_with_the_by_product_in_the_gas_eV": {"r²SCAN+rVV10": 0.63, "rev-vdW-DF2": 0.65, "optB88-vdW": 0.47, "HSE06-D3(BJ)": 0.51, "ωB97M-V": 0.35, "spread": "0.30 eV (48%)"}, "desorption_barrier_of_the_by_product_eV": {"r²SCAN+rVV10": 0.19, "rev-vdW-DF2": 0.18, "optB88-vdW": 0.24, "ωB97M-V": 0.2}, "vibrations": "calculated", "log10_prefactor_per_second_at_250_C": 13.1}, "other_reactions": [{"equation": "N–H* + Ru(tmm)(CO)₃ → N–Ru(CO)₃(tmm·H)*", "doubts": ["Some of these results are doubtful; see the notes after them."], "notes_on_the_results": {"doubts": ["At 250 °C its product mostly falls back.", "Its saddle is very loose, or another motion's."]}}, {"equation": "Si–H* + Ru(tmm)(CO)₃ → Si–Ru(CO)₃(tmm·H)*", "doubts": ["Some of these results are doubtful; see the notes after them."], "notes_on_the_results": {"doubts": ["Its top is a constrained structure, and no saddle.", "Its reaction energy is that of a lower form of the product, to which no way was calculated."]}}]}, "SiO₂": {"cell": "1.45 nm², 101 atoms before the gas, 1×1 k-points and 540 eV", "whole_molecule": {"held_by": "1 hydrogen bond between its O and the face's H", "shortest_distances_Å": {"its O to the face's H": 2.04}, "bader_charge_of_the_bound_molecule_e": 0.04, "binding_energy_eV": {"r²SCAN+rVV10": -0.86, "rev-vdW-DF2": -0.73, "optB88-vdW": -1.06, "HSE06-D3(BJ)": -0.93, "ωB97M-V": -0.89, "spread": "0.33 eV (38%)"}, "vibrations": "calculated", "desorption": {"log10_prefactor_per_second_at_250_C": 17.6, "log10_rate_constant_per_second": {"r²SCAN+rVV10": [8.8, 10.5, 11.6], "rev-vdW-DF2": [10.3, 11.7, 12.7], "optB88-vdW": [6.3, 8.5, 9.9], "HSE06-D3(BJ)": [7.9, 9.8, 11.0], "ωB97M-V": [8.4, 10.2, 11.4], "spread": [4.0, 3.2, 2.8]}}}, "fastest_reaction_by_r²SCAN+rVV10_at_250_C": {"equation": "O–H* + Ru(tmm)(CO)₃ → O–Ru(CO)₃(tmm·H)*", "doubts": ["Some of these results are doubtful; see the notes after them."], "sort": "addition of the face's O–H to its tmm ligand and its Ru", "lengths_at_its_top_Å": {"O–H, parting": 1.51, "H–C, forming": 1.3, "Ru–O, forming": 3.41}, "bader_charge_of_the_gas's_atoms_at_its_end_e": 0.73, "vibrations": "calculated", "log10_prefactor_per_second_at_250_C": 12.0, "notes_on_the_results": {"doubts": ["By r²SCAN+rVV10 at 250 °C its product mostly falls back, so its rate rests on the assumed further step, and would be higher if that is quicker.", "Its reaction energy is that of a lower form of the product, to which no way was calculated."]}}, "other_reactions": [{"equation": "Ru(tmm)(CO)₃ → Ru(tmm)(CO)₂* + CO", "doubts": ["Some of these results are doubtful; see the notes after them."], "r²SCAN+rVV10": {"reaction_energy_with_the_by_product_in_the_gas_eV": 0.93}, "notes_on_the_results": {"doubts": ["Its saddle is very loose, or another motion's."]}}]}}, "inhibitor_on_the_clean_surfaces": {"nitrided Si": {"cell": "1.18 nm², 88 atoms before the gas, 2×2 k-points and 510 eV", "whole_molecule": {"held_by": "no bond or hydrogen bond, going by distances", "shortest_distances_Å": {"its N to the face's H": 2.54}, "binding_energy_eV": {"r²SCAN+rVV10": -0.55, "rev-vdW-DF2": -0.49, "optB88-vdW": -0.69, "HSE06-D3(BJ)": -0.61, "ωB97M-V": -0.62, "spread": "0.20 eV (36%)"}, "vibrations": "calculated", "desorption": {"log10_rate_constant_per_second": {"r²SCAN+rVV10": [12.0, "at once", "at once"], "rev-vdW-DF2": [12.6, "at once", "at once"], "optB88-vdW": [10.3, 11.7, 12.6], "HSE06-D3(BJ)": [11.3, "at once"], "ωB97M-V": [12.3, "at once"]}}}, "fastest_reaction_by_r²SCAN+rVV10_at_250_C": {"equation": "N–H* + SiMe₃(NMe₂) → N–SiMe₃* + HNMe₂", "sort": "exchange of its NMe₂ with the face's N–H", "lengths_at_its_top_Å": {"N–H, parting": 1.65, "H–N, forming": 1.08, "Si–N, forming": 2.42}, "reaction_energy_with_the_by_product_in_the_gas_eV": {"r²SCAN+rVV10": -0.34, "rev-vdW-DF2": -0.31, "optB88-vdW": -0.4, "HSE06-D3(BJ)": -0.45, "ωB97M-V": -0.4, "spread": "0.14 eV (41%)"}, "desorption_barrier_of_the_by_product_eV": {"r²SCAN+rVV10": 0.4, "rev-vdW-DF2": 0.39, "optB88-vdW": 0.51, "HSE06-D3(BJ)": 0.43, "ωB97M-V": 0.44, "spread": "0.12 eV (30%)"}, "vibrations": "calculated", "log10_prefactor_per_second_at_250_C": 10.6}, "other_reactions": [{"equation": "Si–H* + SiMe₃(NMe₂) → Si–SiMe₃* + HNMe₂", "doubts": ["Some of these results are doubtful; see the notes after them."], "r²SCAN+rVV10": {"reaction_energy_with_the_by_product_in_the_gas_eV": 0.09}, "notes_on_the_results": {"doubts": ["A stretch of its way has no located saddle, and a higher one may lie there.", "One of its bonds parts where no saddle was located, so its saddle is that of another stage."]}}, {"equation": "Si–H* + SiMe₃(NMe₂) → Si–NMe₂* + SiHMe₃", "doubts": ["Some of these results are doubtful; see the notes after them."], "r²SCAN+rVV10": {"reaction_energy_with_the_by_product_in_the_gas_eV": 0.07}, "notes_on_the_results": {"doubts": ["Its saddle is DFT's version of a proposed path's top, and wasn't joined to the reactants and the product, so a higher one may lie on the way."]}}]}, "SiO₂": {"cell": "1.45 nm², 101 atoms before the gas, 1×1 k-points and 540 eV", "whole_molecule": {"held_by": "1 hydrogen bond between its N and the face's H", "shortest_distances_Å": {"its N to the face's H": 1.61}, "its_most_stretched_bond": "Si–N, by 3%", "bader_charge_of_the_bound_molecule_e": 0.12, "binding_energy_eV": {"r²SCAN+rVV10": -1.08, "rev-vdW-DF2": -1.06, "optB88-vdW": -1.3, "HSE06-D3(BJ)": -1.18, "ωB97M-V": -1.06, "spread": "0.24 eV (22%)"}, "vibrations": "calculated", "desorption": {"log10_prefactor_per_second_at_250_C": 18.4, "log10_rate_constant_per_second": {"r²SCAN+rVV10": [6.5, 8.8, 10.3], "rev-vdW-DF2": [6.8, 9.0, 10.5], "optB88-vdW": [4.0, 6.7, 8.6], "HSE06-D3(BJ)": [5.4, 7.9, 9.6], "ωB97M-V": [6.9, 9.1, 10.6], "spread": [2.9, 2.4, 2.0]}}}, "fastest_reaction_by_r²SCAN+rVV10_at_250_C": {"equation": "O–H* + SiMe₃(NMe₂) → O–SiMe₃* + HNMe₂", "doubts": ["Some of these results are doubtful; see the notes after them."], "sort": "exchange of its NMe₂ with the face's O–H", "lengths_at_its_top_Å": {"O–H, parting": 2.16, "H–N, forming": 1.02, "Si–O, forming": 1.93}, "reaction_energy_with_the_by_product_in_the_gas_eV": {"r²SCAN+rVV10": -0.99, "rev-vdW-DF2": -0.92, "optB88-vdW": -1.02, "HSE06-D3(BJ)": -1.01, "ωB97M-V": -1.0, "spread": "0.10 eV (10%)"}, "desorption_barrier_of_the_by_product_eV": {"r²SCAN+rVV10": 0.51, "rev-vdW-DF2": 0.47, "optB88-vdW": 0.66, "HSE06-D3(BJ)": 0.54, "ωB97M-V": 0.54, "spread": "0.19 eV (37%)"}, "vibrations": "calculated", "log10_prefactor_per_second_at_250_C": 12.1, "notes_on_the_results": {"doubts": ["An approximate top stands in for its transition state, so its rate is rough.", "Its top is a saddle that a separate search of ours found, and wasn't converged again here."]}}}}, "inhibitor_layers": {"nitrided Si": {"no_layer": "No layer was built, since by r²SCAN+rVV10 the whole molecule leaves within a second even at 100 °C, and no reaction that was found would leave a lasting product within an hour at 1 kPa and up to 400 °C."}, "SiO₂": {"form": "a layer of SiC₃H₉ from SiMe₃(NMe₂), held by Si–O bonds, in place of some of the face's H (SiMe₃(NMe₂) + H* → SiC₃H₉* + C₂H₇N)", "molecules_in_the_cell": 4, "molecules_per_nm2": 2.8, "height_Å": 3.1, "bonds_to_the_face": {"Si–O": {"for_each_molecule": 1.0, "mean_Å": 1.67}}, "share_of_the_face_hidden_from_above": 0.79, "widest_opening_from_above_Å": 3.2, "widest_opening_with_one_missing_Å": 5.1, "face's_protons_left_in_the_cell": {"O–H": 2}, "energy_of_adding_the_first_eV": {"r²SCAN+rVV10": -1.06, "rev-vdW-DF2": -0.97, "optB88-vdW": -1.11, "HSE06-D3(BJ)": -1.12, "ωB97M-V": -1.06, "spread": "0.15 eV (14%)"}, "loss_by_heat": {"equation": "C₃H₉OSi* + H* → C₃H₁₀OSi", "doubts": ["Some of these results are doubtful; see the notes after them."], "reaction_energy_with_the_by_product_in_the_gas_eV": {"r²SCAN+rVV10": 2.16, "rev-vdW-DF2": 1.95, "optB88-vdW": 2.21, "HSE06-D3(BJ)": 2.31, "ωB97M-V": 2.17, "spread": "0.36 eV (17%)"}, "vibrations": "calculated and estimated", "log10_rate_per_molecule_per_second": {"r²SCAN+rVV10": [-5.6, -1.4, 1.1], "rev-vdW-DF2": [-3.7, -0.4, 1.9], "optB88-vdW": [-6.0, -1.5, 1.2], "HSE06-D3(BJ)": [-7.2, -2.5, 0.2], "ωB97M-V": [-5.7, -1.7, 0.8], "spread": [3.5, 2.1, 1.7]}, "notes_on_the_results": {"doubts": ["Its top has no imaginary vibration among the atoms that were moved, so it's very flat, or needs more of the face to move.", "A path with a saddle 0.28 eV lower was passed over, for its poorer product or its other stages.", "The step C₃H₉OSi* + H* → C₃H₁₀OSi uses up a cell's 2 remaining acidic H, so by itself it can take at most 2 of its 4 molecules, and only thins the layer.", "The layer is crowded, in that its weakest molecule gains 0.4 eV less than a lone one in r²SCAN+rVV10. Any one molecule's loss can relieve that, so a fast loss may only thin the layer."]}}, "loss_by_H₂": {"equation": "C₃H₉Si* + H₂ → C₃H₁₀Si + H*", "doubts": ["Some of these results are doubtful; see the notes after them."], "reaction_energy_with_the_by_product_in_the_gas_eV": {"rev-vdW-DF2": 1.13, "optB88-vdW": 1.4, "HSE06-D3(BJ)": 1.21, "ωB97M-V": 1.29}, "vibrations": "calculated", "log10_rate_per_molecule_per_second": {"rev-vdW-DF2": [-24.9, -19.4, -15.7], "optB88-vdW": [-25.6, -20.0, -16.1], "HSE06-D3(BJ)": [-25.7, -16.2], "ωB97M-V": [-27.4, -21.4, -17.4]}, "notes_on_the_results": {"doubts": ["The layer is crowded, in that its weakest molecule gains 0.4 eV less than a lone one in r²SCAN+rVV10. Any one molecule's loss can relieve that, so a fast loss may only thin the layer."]}}}}, "precursor_on_a_full_layer": {"SiO₂": {"note": "These take the layer as given, though r²SCAN+rVV10 doesn't show it to stay at 350 °C.", "cell": "1.45 nm², with 149 atoms in the slab and its layer, 1×1 k-points and a cutoff of 540 eV", "not_searched": ["No attack on the inhibitor was searched, since none of the usual sorts suits it and this precursor."], "whole_molecule": {"held_by": "no bond or hydrogen bond, going by distances", "shortest_distances_Å": {"its O to the face's Si": 3.42}, "height_of_its_Ru_above_the_undisturbed_layer's_highest_heavy_atom_Å": 1.5, "bader_charge_of_the_bound_molecule_e": -0.02, "binding_energy_eV": {"r²SCAN+rVV10": -0.53, "rev-vdW-DF2": -0.45, "optB88-vdW": -0.72, "HSE06-D3(BJ)": -0.57, "ωB97M-V": -0.59, "spread": "0.27 eV (51%)"}, "vibrations": "estimated", "desorption": {"log10_rate_constant_per_second": {"r²SCAN+rVV10": [12.6, "at once", "at once"], "rev-vdW-DF2": ["at once", "at once", "at once"], "optB88-vdW": [10.3, 11.7, 12.6], "HSE06-D3(BJ)": [12.1, "at once", "at once"], "ωB97M-V": [11.8, 12.9, "at once"]}}}, "other_reactions": [{"equation": "O–H* + Ru(tmm)(CO)₃ → O–Ru(CO)₃(tmm·H)*", "doubts": ["Some of these results are doubtful; see the notes after them."], "r²SCAN+rVV10": {"reaction_energy_eV": 1.49}, "notes_on_the_results": {"doubts": ["At 250 °C its product mostly falls back.", "Its saddle wasn't followed down to the reactants and the products."]}}]}}, "precursor_on_a_layer_with_one_molecule_missing": {"SiO₂": {"note": "These take the layer as given, though r²SCAN+rVV10 doesn't show it to stay at 350 °C.", "cell": "1.45 nm², with 137 atoms in the slab and its layer, 1×1 k-points and a cutoff of 540 eV", "not_searched": ["No attack on the inhibitor was searched, since none of the usual sorts suits it and this precursor."], "whole_molecule": {"held_by": "no bond or hydrogen bond, going by distances", "shortest_distances_Å": {"its H to the face's Si": 3.04}, "height_of_its_Ru_above_the_undisturbed_layer's_highest_heavy_atom_Å": 0.5, "bader_charge_of_the_bound_molecule_e": -0.01, "binding_energy_eV": {"r²SCAN+rVV10": -0.66, "rev-vdW-DF2": -0.52, "optB88-vdW": -0.85, "HSE06-D3(BJ)": -0.64, "ωB97M-V": -0.72, "spread": "0.33 eV (50%)"}, "vibrations": "estimated", "desorption": {"log10_prefactor_per_second_at_250_C": 17.6, "log10_rate_constant_per_second": {"r²SCAN+rVV10": [11.0, 12.3, "at once"], "rev-vdW-DF2": [12.6, "at once", "at once"], "optB88-vdW": [8.8, 10.5, 11.6], "HSE06-D3(BJ)": ["at once"], "ωB97M-V": [10.4, 11.8, 12.7]}}}, "fastest_reaction_by_r²SCAN+rVV10_at_250_C": {"equation": "O–H* + Ru(tmm)(CO)₃ → O–Ru(CO)₃(tmm·H)*", "doubts": ["Some of these results are doubtful; see the notes after them."], "sort": "addition of the face's O–H to its tmm ligand and its Ru", "lengths_at_its_top_Å": {"O–H, parting": 1.6, "H–C, forming": 1.22, "Ru–O, forming": 3.1}, "reaction_energy_eV": {"rev-vdW-DF2": 0.03, "optB88-vdW": -0.38, "HSE06-D3(BJ)": -0.05, "ωB97M-V": -0.35}, "vibrations": "estimated", "log10_prefactor_per_second_at_250_C": 12.5, "notes_on_the_results": {"doubts": ["By r²SCAN+rVV10 at 250 °C its product mostly falls back, so its rate rests on the assumed further step, and would be higher if that is quicker."]}}, "other_reactions": [{"equation": "Ru(tmm)(CO)₃ → Ru(tmm)(CO)₂* + CO", "r²SCAN+rVV10": {"reaction_energy_with_the_by_product_in_the_gas_eV": 1.1}}]}}, "comparison": {"about": "These are calculated steps on ideal slabs, and no forecast of whether or where a film grows, even where the methods agree. A rule that we built on such steps called 22 of 50 published cases of selective deposition rightly (44%), where always saying “no selectivity” gets 25. What follows comes from the same states as the rates above. The precursor's uptake is how often an empty site gains it for at least a second. Where the bound molecule stays that long, every collision is assumed to count, less any that a calculated saddle before that state turns back. Otherwise it's the collisions times the chance of its likeliest reaction that leaves its central atom there. It has a range where a product can fall back or carry that atom off, or where the whole molecule, if it ignored its neighbours, would fill most sites but leaves within a second, as the further step that uses that state up takes a second or no time. Where r²SCAN+rVV10 has a by-product leave within that second, its calculated exit is the further step, and gives no range. By our own criterion the inhibitor stays where a lone molecule takes the layer's form within 100 s at 100 Pa, and then can't return to the gas within a second. A form that loses an H to a metal, or an acidic one to a bare metallic nitride's N or a metal's adsorbed O (whose hop to the metal is assumed), stays instead unless it's over 0.2 eV uphill in free energy, with that H adsorbed or gone as H₂ at 0.1 Pa, and always where we lack the H's energy. The layer is then taken to be complete, unless heat removes one of its molecules, or takes one over the top of a scission on a metal (other than a β hydrogen's), within a second, which may only thin it, and the precursor then has no rate. Nor has it where a form that wouldn't last crosses such a top, or loses one of two fragments other than H, sooner than it returns to the gas. Otherwise, where no form stays the surface is taken to be clean, though a few molecules may still break there, and where only another form does, whose layer wasn't calculated, the precursor has no rate. A layer is full by our own cut-off on what a further molecule gains, and a missing molecule's site is as it was before the inhibitor came. Further bonds, cross-links and reactions of a molecule's leftover ligands are left out, and only a few sorts of loss were searched. A form that has given off a by-product is assumed not to return, though on a hydroxylated oxide it might, by taking a neighbouring OH's proton.", "the_inhibitor's_fate": {"nitrided Si": {"r²SCAN+rVV10": ["reacts too slowly to stay", "reacts too slowly to stay", "reacts too slowly to stay"], "rev-vdW-DF2": ["reacts too slowly to stay", "reacts too slowly to stay", "reacts too slowly to stay"], "optB88-vdW": ["reacts too slowly to stay", "reacts too slowly to stay", "reacts too slowly to stay"], "HSE06-D3(BJ)": ["reacts too slowly to stay", "reacts too slowly to stay", "reacts too slowly to stay"], "ωB97M-V": ["reacts too slowly to stay", "reacts too slowly to stay", "reacts too slowly to stay"]}, "SiO₂": {"r²SCAN+rVV10": ["stays", "stays", "is thinned by heat"], "rev-vdW-DF2": ["stays", "stays", "is thinned by heat"], "optB88-vdW": ["stays", "stays", "is thinned by heat"], "HSE06-D3(BJ)": ["stays", "stays", "is thinned by heat"], "ωB97M-V": ["stays", "stays", "is thinned by heat"]}}, "log10_of_the_precursor's_uptake_on_nitrided Si_over_that_on_SiO₂": {"without the inhibitor": {"r²SCAN+rVV10": ["-11.1 to -5.5", "-8.5 to -3.7", "-7.4 to -1.0"], "rev-vdW-DF2": ["-10.9 to -4.9", "-8.5 to -2.2", "-6.9 to 0.3"], "optB88-vdW": ["-12.3 to -6.3", "-9.6 to -3.4", "-7.8 to -0.7"], "HSE06-D3(BJ)": ["-11.4 to -6.3", "-9.5 to -3.5", "-7.7 to -0.8"], "ωB97M-V": ["-10.7 to -8.0", "-8.4 to -6.1", "-7.1 to -3.2"], "spread": [3.1, 3.9, 3.5]}}, "at_250_C": {"the inhibitor": "By r²SCAN+rVV10, on nitrided Si the inhibitor reacts too slowly to stay, and on SiO₂ it stays. On SiO₂ the inhibitor's own barrier is rough, as its top is no saddle. On SiO₂ heat removes a better-held molecule of the layer in very roughly 10^1 s (C₃H₉OSi* + H* → C₃H₁₀OSi, +2.2 eV), but that uses up the acidic H, and so only thins it. What that leaves can differ from the calculated gap. On SiO₂ one more molecule would still lower the free energy, by about 0.5 eV. On SiO₂ our full layer is denser than most measured trimethylsilyl layers on silica, so a real one may block far less.", "without the inhibitor": "By r²SCAN+rVV10, on nitrided Si the precursor is taken up by reacting (Ru(tmm)(CO)₃ → Ru(tmm)(CO)₂* + CO), at under 10^-10 s⁻¹, or at about 10^-7 s⁻¹ if the product of another path (N–H* + Ru(tmm)(CO)₃ → N–Ru(CO)₃(tmm·H)*), which can fall back, is used up at once. On SiO₂ the precursor is taken up by reacting (O–H* + Ru(tmm)(CO)₃ → O–Ru(CO)₃(tmm·H)*), at about 10^-4 s⁻¹. Its calculated uptake is at least tenfold faster on SiO₂ by all 5 methods."}}}